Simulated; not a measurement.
{"formula": "NaHgF3", "space_group": "P2_13", "property": "relaxed structure and formation energy", "method": {"name": "r²SCAN", "program": "our DFT code", "known_error": "On oxides and halides in our tests, it missed measured formation enthalpies by 0.07 eV per atom and volumes by 1% on average. Its competing phases and elements may have used any of our builds. Put on one zero, their energies agreed within 0.13 meV per atom in nine of ten, but about one magnetic run in fifty ended in another state."}, "notes": ["A learned potential took the relaxation's first steps, and DFT finished it. No distortion of lower symmetry was looked for, except any that an order of spins or orbitals brings, so the crystal may be unstable against one.", "The values with spin–orbit coupling rest on a further run, with no atom moved. All the others leave it out. In our tests on six compounds, our DFT code and VASP differed by 0.01 eV per atom on average in the coupling's effect on the formation energy.", "The hull is built from a list of measured and predicted phases of these elements, in the same method. Most of those were relaxed by a learned potential and then loosely by DFT, which in a few left the potential's cell as it was.", "The formation energy is relative to bcc Na, solid Hg and F₂ molecules.", "The gap of a halide in r²SCAN is typically 25 to 35% too narrow, by our tests.", "With spin–orbit coupling a gap in r²SCAN is usually too narrow, so it needn't be nearer the real one than the gap without."], "values": {"formation_energy_eV_per_atom": -2.129, "energy_above_hull_meV_per_atom": 20, "cohesive_energy_eV_per_atom": 2.96, "band_gap_eV": 1.92, "gap_is_direct": false, "least_direct_gap_eV": 2.19, "density_g_per_cm3": 6.11, "volume_Å3_per_atom": 15.25, "magnetic_order": "none", "formation_energy_with_spin_orbit_eV_per_atom": -2.117, "band_gap_with_spin_orbit_eV": 1.77, "least_direct_gap_with_spin_orbit_eV": 2.05, "dimensions_of_bonding": 3, "is_polar": false, "nearest_neighbours_Å": {"Na–F": 2.25, "Hg–F": 2.31}, "neighbours": {"Na": "6 F (3 at 2.25 and 3 at 2.36 Å)", "Hg": "6 F at 2.31 Å [HgF₆ octahedron, angles 79 to 110°]", "F": "2 Na at 2.25 and 2.36 Å and 2 Hg at 2.31 Å"}, "shortest_distances_of_other_pairs_Å": {"Na–Hg": 3.23}, "lowest_mixture_of_other_formulas": [{"formula": "HgF2", "space_group": "Fm-3m", "share_of_atoms": 0.6, "formation_energy_eV_per_atom": -1.614, "structure_is_from": "the Materials Project"}, {"formula": "NaF", "space_group": "Fm-3m", "share_of_atoms": 0.4, "formation_energy_eV_per_atom": -2.951, "structure_is_from": "the Materials Project"}], "energy_above_that_mixture_meV_per_atom": 20}, "structure": {"cell": {"a": 6.731}, "sites": [["Na", "4a", 0.3655, 0.3655, 0.3655], ["Hg", "4a", 0.0885, 0.0885, 0.0885], ["F", "12b", 0.0284, 0.2679, 0.3744]], "relaxed_in": "r²SCAN", "before_relaxation": {"source": "a calculated one from the Alexandria database", "space_group": "P2_13", "cell": {"a": 6.867}, "sites": [["Na", "4a", 0.3669, 0.3669, 0.3669], ["Hg", "4a", 0.0896, 0.0896, 0.0896], ["F", "12b", 0.027, 0.27, 0.3731]]}}, "notes_on_the_results": {"notes": ["Through its 6 F, Na shares a face with 1 Hg, edges with 3 Hg, and corners with 6 Na (Na–F–Na 127°) and 3 Hg. Through its 6 F, Hg shares a face with 1 Na, edges with 3 Na, and corners with 3 Na and 6 Hg (Hg–F–Hg 130°).", "Another structure of this formula, one built by analogy with a form of NaCdF₃, in space group R3c, lies 7 meV per atom below the crystal. That structure has a formation energy of −2.135 eV per atom and 14.7 Å³ per atom, and is listed with 10 atoms in its primitive cell. On its own mesh of k-points, that structure's gap is 2.1 eV in r²SCAN.", "No moments survive from a start with parallel spins.", "The band gap is indirect, from X to Γ. The least direct gap lies at a point near k = (0.06, 0.06, 0.06). Here k is in the reciprocal axes of the conventional cell."]}, "run_times": {"relaxation_and_ground_state": ["The learned potential PET-MAD, first guess at the structure, which DFT may not use (20 atoms): 15 s on 4 vCPUs (Intel Xeon).", "Our DFT code, r²SCAN single point, 3 runs (20 atoms): from 4 s (3×3×3 k-mesh) to 10 s (128 k-points) on 4 vCPUs (AMD EPYC), summing to 23 s.", "Our DFT code, r²SCAN relaxation (20 atoms, 32 k-points, 4 steps): 7 s on 4 vCPUs (AMD EPYC).", "Our DFT code, r²SCAN single point with band energies, 4 runs (20 atoms, 32 k-points): from 6 s (bands at 7 k-points) to 13 s (bands at 32 k-points) on 4 vCPUs (AMD EPYC), summing to 35 s.", "Our DFT code, r²SCAN+SOC single point with band energies, 3 runs (20 atoms, 3×3×3 k-mesh): from 8 s to 17 s (both of those: bands at 10 k-points) on 16 vCPUs, summing to 36 s.", "Together these used 15 vCPU-minutes."]}}